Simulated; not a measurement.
{"formula": "Ra2GdMoO6", "space_group": "I4/mmm", "property": "refractive index and optical absorption", "method": {"name": "r²SCAN+U by independent particles, moved to HSE06's gap, without excitons, local fields, phonons or spin–orbit coupling", "program": "dft", "known_error": "We have no test on magnets, and in our tests on 54 other crystals with direct gaps over 1.2 eV, it missed the refractive index measured below the gap by 3% on average."}, "notes": ["In a magnet one shift for all transitions is crude, and those within an ion's own shell, which colour many such crystals, are missing. r²SCAN+U misplaces the f levels of Gd, so the transitions from or to them are unreliable.", "Spin–orbit coupling, which is left out, may change the gap and this spectrum.", "The onsets share the error of HSE06's gap. In our one test on a magnet of a 4d or 5d metal HSE06's gap was about 2 eV wider than the measured one, and in 44 magnetic insulators of 3d metals it missed by 0.7 eV on average.", "The remaining notes are on the crystal's structure and ground state.", "Nearly all the compounds of Ra from which the hull is built are copies of like elements' compounds, so a missing competing phase is likelier than usual.", "The gap in r²SCAN+U may be too narrow, but a U on Mo or W can also open a gap in a crystal that is really a metal.", "r²SCAN+U can choose the wrong magnetic order, or give one to a crystal that really has none."], "caution": "Some of these results are doubtful; see the notes after them.", "values": {"refractive_index_at_long_wavelengths": 2.22, "electronic_permittivity": 4.93, "refractive_index_at_589_nm": 2.32, "refractive_index_at_589_nm_by_polarisation": {"across c": 2.3, "along c": 2.35}, "birefringence_at_long_wavelengths": 0.054, "birefringence_at_589_nm": 0.049, "abbe_number": null, "onset_of_direct_absorption_at_1_per_μm_eV": 2.98, "onset_above_band_gap_eV": 1.82, "onset_of_direct_absorption_at_10_per_μm_eV": 3.08, "direct_absorption_at_589_nm_per_μm": 0.12, "efficiency_of_an_ideal_solar_cell_0.5_μm_thick_by_direct_absorption_percent": 4.3}, "structure": {"cell": {"a": 6.087, "c": 8.45}, "sites": [["Ra", "4d", 0, 0.5, 0.25], ["Gd", "2a", 0, 0, 0], ["Mo", "2b", 0, 0, 0.5], ["O", "4e", 0, 0, 0.2733], ["O", "8h", 0.2645, 0.2645, 0]], "relaxed_in": "r²SCAN+U (U = 2.7 eV on Mo)", "starting_structure": "a guess, made by putting other elements into another crystal's structure, with its cell estimated from like compounds, by learned potentials and a fit to DFT's volumes"}, "ground_state": {"method": "r²SCAN+U", "program": "dft", "energy_above_hull_meV_per_atom": 0, "magnetic_order": "antiferromagnetic"}, "notes_on_the_results": {"notes": ["Every transition is moved up by 0.35 eV, which makes the least direct gap 1.17 eV, as in HSE06. That is also its band gap, to within 0.02 eV.", "The transition across r²SCAN+U's least direct gap is forbidden or nearly so: its Kane energy 2|p|²/m is under 0.01 eV. No transition at that point up to 3.0 eV higher has a mean Kane energy of 1 eV.", "Direct absorption that is under 1 per μm, but can still matter in a thick piece, begins at the least direct gap of 1.17 eV.", "Some polarisation reaches 1 per μm at 2.80 eV, and at 3.10 eV all of them do, a spread of 0.29 eV. By axis, it is first reached at 3.00 eV across c and 2.80 eV along c.", "Up to 8 eV, the mean ε₂, smoothed by 0.1 eV, has peaks of 1.7 at 3.2 eV, 3.6 at 4.4 eV and 4.1 at 5.0 eV.", "Light of 589 nm lies above the direct gap, so the index there is the real part of a complex one, which we haven't tested and which can change fast with the wavelength. The mean index rises by 0.1028 from 656 to 486 nm, for an Abbe number of 12.8, which doesn't count, since the crystal absorbs at or near those wavelengths.", "Sunlight (AM1.5G) offers 42.1 mA/cm² above the band gap of 1.16 eV, of which a film 500 nm thick on a mirror, with no reflection at its front, absorbs 5.7. With only the radiative loss of a perfect absorber with that gap, a film's efficiency would be 4.3%.", "The order of its spins splits polarisations that the given structure makes alike, so the spread of the onsets is unsure, and the birefringence may owe something to that order.", "HSE06 can hold up moments and open a false gap in a compound of a 4d or 5d metal that is really a metal, as many ruthenates and molybdates are.", "The remaining notes are on the crystal's structure and ground state.", "The crystal's relaxation began in space group P-1 with 10 atoms in the primitive cell, and ended within 0.03 Å of the higher symmetry of space group I4/mmm."]}, "run_times": {"this_property": ["HSE06 single point with band energies, 2 runs (20 atoms, 18 k-points, bands at 7 k-points, spin-polarised): 43 to 57 s each on 32 vCPUs (Intel Xeon).", "PBEsol+U single point, 2 runs (20 atoms, 8 k-points, spin-polarised): 19 s each on 4 vCPUs (Intel Xeon).", "PBEsol+U search for the lowest filling of the orbitals (20 atoms, 8 k-points, spin-polarised, light settings): 2.9 min on 4 vCPUs (Intel Xeon).", "r²SCAN+U single point with independent-particle optics, 2 runs (20 atoms, 108 k-points, spin-polarised): 85 s (1 k-point for the optics, 81 empty bands) and 48 min (119 empty bands, k·p interpolation between the k-points) on 16 vCPUs (Intel Xeon).", "Together these used 14 vCPU-hours."]}}